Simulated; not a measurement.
{"formula": "ZnIn2TeSe3", "space_group": "P1", "property": "point defect", "of": {"defect": "Se on Te's site"}, "method": {"name": "DD-RSH-CAM supercell at one k-point, with the atoms held where r²SCAN+rVV10 left them after a search in PBEsol, and corrected for its size", "program": "VASP 6.6.1, with our DFT code for the band gap and the permittivities, and pydefect 0.10.1 for the correction"}, "notes": ["Charges from +2 to −2 were calculated, in a supercell of 49 atoms whose images lie 11.0 Å apart. There, at one mean-value k-point, away from Γ, VASP relaxed 18 defect structures with PBEsol, and then, with r²SCAN+rVV10, the best at each charge that the defect held. A relaxation stops, often at its first step in the second functional, once it is predicted to gain under 4 meV more in the first or 8 meV in the second, and that gain is counted. One that runs out of steps may have up to 50 meV left. The size correction (after Kumagai and Oba) uses a static permittivity of 10.3 to 11.1 by axis.", "An electron that might trap itself beside it wasn't sought. Only the nearest neighbours are listed, so longer bonds may be left out.", "The remaining notes are on the crystal's structure and ground state.", "The gap in r²SCAN+rVV10 is typically 20 to 30% too narrow, by our tests."], "values": {"host_band_gap_eV": 1.98, "stable_charges": [0], "transition_levels": []}, "structure": {"cell": {"a": 5.817, "b": 5.836, "c": 7.105, "alpha": 113.3, "beta": 113.18, "gamma": 90.82}, "sites": [["Zn", "1a", 0, 0, 0], ["In", "1a", 0.2588, 0.7745, 0.5139], ["In", "1a", 0.4881, 0.5154, 0.0026], ["Te", "1a", 0.8619, 0.3536, 0.2822], ["Se", "1a", 0.0892, 0.1414, 0.7466], ["Se", "1a", 0.385, 0.9214, 0.26], ["Se", "1a", 0.6464, 0.6243, 0.7455]], "relaxed_in": "r²SCAN+rVV10", "starting_structure": "a calculated one from the Open Quantum Materials Database"}, "ground_state": {"method": "r²SCAN+rVV10", "program": "our DFT code", "energy_above_hull_meV_per_atom": 9, "magnetic_order": "none"}, "notes_on_the_results": {"notes": ["VASP then ran DD-RSH-CAM on one of the defect's structures and on the perfect cell, with the atoms held. Those are the states that were stable in r²SCAN or might become so, and the hybrid hasn't tested any other charge. The valence-band top is the perfect cell's highest level, moved by r²SCAN's step from its k-point to the true top, and the gap of 2.0 eV is DD-RSH-CAM's by our DFT code. These values leave out spin–orbit coupling, which narrows the ground state's gap by 0.10 eV. DD-RSH-CAM's share of exact exchange falls from 100% at short range to 14% at long range, which is the inverse of the crystal's electronic permittivity, and is half way between at 0.4 Å.", "The defect is neutral at every Fermi level, with no level found in the gap. No positive state was found to be stable in the gap. No negative state was found to be stable in the gap.", "Counting from the valence-band top, the study from r²SCAN+rVV10's energies, in HSE06's gap of 1.7 eV, has no level in the gap.", "At a charge of 0, it has 1 Zn at 2.48 Å and 2 In at 2.62 Å, where Te had 1 Zn at 2.64 Å and 2 In at 2.78 Å."], "on_the_method": {"known_error": "This sort of defect wasn't checked systematically, but donors' levels deeper than 0.1 eV were 0.4 eV from measured ones on average, and anion vacancies' 0.2 eV."}}, "run_times": {"this_property": ["Our DFT code, r²SCAN DFPT permittivity and Born charges with their ground state (7 atoms, 150 k-points, 648-point k-mesh for the density and further k-points of its own for the field's response): 4.0 min on 16 vCPUs (AMD EPYC).", "Our DFT code, RPA@r²SCAN dielectric matrix at one q-point with its ground state (7 atoms, 4 k-points, 832 empty bands, 150 eV screening cutoff): 47 s on 16 vCPUs (Intel Xeon).", "Our DFT code, DD-RSH-CAM single point (7 atoms, 100 k-points): 7.0 min on 16 vCPUs (Intel Xeon).", "Our DFT code, DD-RSH-CAM's screened stand-in single point with band energies (7 atoms, 100 k-points, bands at 2 k-points): 6.7 min on 16 vCPUs (Intel Xeon).", "Our DFT code, r²SCAN single point (7 atoms, 4×4×4 k-mesh): 17 s on 4 vCPUs (AMD EPYC).", "Our DFT code, r²SCAN single point (7 atoms, 240 k-points): 18 s on 16 vCPUs (AMD EPYC).", "Our DFT code, r²SCAN single point with band energies (7 atoms, 4×4×4 k-mesh, bands at 196 k-points): 18 s on 16 vCPUs (AMD EPYC).", "Our DFT code, r²SCAN single point with band energies (7 atoms, 4×4×4 k-mesh, bands at 7 k-points): 17 s on 4 vCPUs (AMD EPYC).", "Our DFT code, HSE06 single point with band energies (7 atoms, 100 k-points, bands at 2 k-points): 4.0 min on 16 vCPUs (AMD EPYC).", "Our DFT code, r²SCAN single point with band energies (7 atoms, 100 k-points, bands at 4 k-points): 18 s on 4 vCPUs (AMD EPYC).", "Our DFT code, r²SCAN DFPT Γ-point phonons, permittivity and Born charges with their ground state (7 atoms, 150 k-points, 648-point k-mesh for the density and further k-points of its own for the field's response): 4.7 min on 16 vCPUs (AMD EPYC).", "pydefect, finite-size charge corrections, 20 runs: 2 to 4 s each on 4 vCPUs, summing to 51 s.", "Its runs, timed or not, include those on the perfect crystal, and the semilocal search for the defect's structures."]}}